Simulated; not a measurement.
{"formula": "Ag2SiSe3", "space_group": "P2_1/c", "property": "point defect", "of": {"defect": "Pm on Ag's site", "site": ["Ag", "4e", 0.266, 0.5412, 0.7605]}, "method": {"name": "r²SCAN supercell at one k-point, searched from several starting structures in PBEsol, corrected for its size, and set against HSE06's band edges, with the 4f electrons of Pm held in the core, as many as Pm³⁺ has", "program": "VASP 6.6.1, with our DFT code for the band edges and the permittivity, and pydefect 0.10.1 for the correction", "known_error": "This sort of defect wasn't checked systematically, but donors' levels deeper than 0.1 eV were 0.4 eV from measured ones on average, and anion vacancies' 0.6 eV; any level at which the 4f shell of Pm gains or loses an electron is missing, and so is any charge that needs one; formation energies were 0.5 eV off for Schottky and Frenkel pairs, nearly all in halides, and a like calculation of neutral oxygen vacancies was 0.8 eV off."}, "notes": ["Only the nearest neighbours are listed, so longer bonds may be left out.", "The remaining notes are on the crystal's structure and ground state.", "r²SCAN puts Cu's and Ag's filled d levels too high, so such a compound's gap is typically 0.6 to 1.1 eV too narrow, and can close."], "caution": "Some of these results are doubtful; see the notes after them.", "structure": {"cell": {"a": 6.865, "b": 6.967, "c": 13.838, "beta": 117.86}, "sites": [["Ag", "4e", 0.013, 0.1344, 0.3654], ["Ag", "4e", 0.266, 0.5412, 0.7605], ["Si", "4e", 0.341, 0.6551, 0.4993], ["Se", "4e", 0.0387, 0.7473, 0.8476], ["Se", "4e", 0.3448, 0.1772, 0.0239], ["Se", "4e", 0.3874, 0.6964, 0.1523]], "relaxed_in": "r²SCAN", "starting_structure": "a guess, made by putting other elements into another crystal's structure, and relaxing or resizing it with learned potentials"}, "values": {"host_band_gap_eV": 1.68, "stable_charges": [2, 0], "further_charges_may_be_stable": true, "transition_levels": [{"charges": "+2/0", "above_valence_band_eV": 1.43, "below_conduction_band_eV": 0.25}], "formation_energy_with_fermi_level_at_valence_band_top_eV": {"+2": 0.0, "+1": 1.5, "0": 2.85}, "formation_energy_with_fermi_level_in_mid_gap_eV": 1.68, "growth_for_these_energies": {"favours_the_defect": "most", "chemical_potentials_from_elements_at_0_K_eV": {"Pm": -4.83, "Ag": 0.0}, "in_equilibrium_with": ["the phases into which the crystal would decompose, in its place", "elemental Ag", "solid Ag₈SiSe₆ from Alexandria", "solid SiSe₂ (structure by analogy)", "solid Pm₃AgSiSe₇ (structure by analogy)"]}, "capture_of_a_carrier": {"charge_before": 0, "captures": "hole", "zero_phonon_line_eV": 1.36, "relaxation_energy_eV": 0.57, "mean_phonon_energy_meV": 20, "huang_rhys_factor": 27.9, "classical_barrier_to_nonradiative_capture_eV": 0.27, "emission_peak_if_radiative_eV": 0.79, "emission_width_at_300_K_eV": 0.41}}, "ground_state": {"method": "r²SCAN", "program": "our DFT code", "energy_above_hull_meV_per_atom": 18, "magnetic_order": "none"}, "notes_on_the_results": {"notes": ["Charges from +2 to 0 were calculated, in a supercell of 48 atoms whose images lie 9.8 Å apart. There, at one mean-value k-point, away from Γ, VASP relaxed 13 defect structures with PBEsol, and then, with r²SCAN, the best at each charge that the defect held. A relaxation stops, often at its first step in the second functional, once it is predicted to gain under 4 meV more in the first or 8 meV in the second, and that gain is counted. One that runs out of steps may have up to 50 meV left. The size correction (after Kumagai and Oba) uses a static permittivity of 10.3 to 12.2 by axis. Of two sites it is on the one that is lowest at a charge of +2, by 0.06 eV in PBEsol. Its other charges were started only there, and on another site its levels may differ.", "Aligned by the mean electrostatic potential, HSE06's valence-band top lies 0.39 eV below r²SCAN's, and its conduction-band bottom 0.18 eV above r²SCAN's, whose gap is 1.11 eV with the supercell's settings. Unless it is said below, a deep level stays put while those edges move, so its depth changes by that edge's shift.", "The level (+2/0) takes more than one electron at once, but there the charge +1 lies 0.07 eV higher, so near that a negative U isn't shown.", "At a charge of +2, it has 5 Se at 2.79 to 3.33 Å, where Ag had 5 Se at 2.68 to 3.53 Å and 2 Ag at 2.95 to 3.00 Å (of which 2 Ag are now 3.43 Å away), and lies 0.4 Å off the site. At a charge of 0, it has 6 Se at 2.84 to 3.40 Å and 1 Ag at 3.37 Å, where Ag had 4 Se at 2.68 to 2.81 Å and 2 Ag at 2.95 to 3.00 Å (of which 1 Ag is now 3.50 Å away), and lies 0.4 Å off the site, and one Se atom has moved 1.2 Å towards the defect's site.", "These energies put the crystal 18 meV per atom above its competing phases of other formulas, which is within the functional's error, so it is taken as level with them, which narrows the chemical potentials' range or fixes them.", "At a charge of 0 the defect can capture a hole from the valence-band top, which frees 1.36 eV. The atoms then move, by 10.1 amu^½ Å in mass-weighted distance, and give 0.57 eV to phonons, so the emission peaks at 0.79 eV. Of that relaxation, 0.03 eV is the correction for the cell's size, mostly for the ions' polarisation beyond it. The motion and its forces are only those within the cell. By the forces that set off that motion, the phonons' mean energy is 20 meV, and so the Huang–Rhys factor is 28. That makes the band 0.25 eV wide at half its height in the cold, and 0.41 eV at 300 K. The two states' parabolas cross 0.27 eV up, which is the classical barrier to capture without light. Any error in HSE06's gap passes into these energies. This capture is at the level (+1/0), 1.36 eV above the valence-band top and 0.32 eV below the conduction-band bottom. That isn't among the levels above, since the state at a charge of +1 misses being stable by 0.07 eV where it comes nearest. In that state, with one unpaired electron and 50% of the atoms' spin on one Si and one Pm, it has 5 Se at 2.85 to 2.98 Å and 1 Ag at 3.42 Å, where Ag had 4 Se at 2.68 to 2.81 Å and 2 Ag at 2.95 to 3.00 Å (of which 1 Ag is now 3.49 Å away), and lies 0.3 Å off the site. Stiff modes rule the phonons' mean energy, so the Huang–Rhys factor is a lower bound. This isn't the light of a transition within Pm's own d or f shells, which wasn't calculated. In our tests in GaN, this method's emission peaks were 0.15 to 0.9 eV too low.", "The 4f electrons of Pm are held in the core, so any band edge, level or trapping that they would bring is left out. No run was made at a negative charge, since the search stops where PBEsol shows no level of the defect's own for more electrons, so such a state isn't ruled out.", "The remaining notes are on the crystal's structure and ground state.", "An estimate puts this formula's other structure higher. It rests on a stored DFT result in our DFT code's r²SCAN+rVV10, shifted by a fit to the scale of our DFT code's r²SCAN. Only the shift depends on a structure that a learned potential relaxed."]}, "run_times": {"this_property": ["Our DFT code, r²SCAN single point (24 atoms, 18 k-points): 22 s on 4 vCPUs (AMD EPYC).", "Our DFT code, HSE06 single point with band energies (24 atoms, 36 k-points, bands at 3 k-points): 8.3 min on 32 vCPUs (AMD EPYC).", "Our DFT code, r²SCAN single point with band energies (24 atoms, 36 k-points, bands at 4 k-points): 13 s on 16 vCPUs (AMD EPYC).", "Our DFT code, r²SCAN DFPT Γ-point phonons, permittivity and Born charges with their ground state (24 atoms, 48 k-points, further k-points of its own for the field's response): 8.9 min on 16 vCPUs (AMD EPYC).", "pydefect, finite-size charge corrections, 12 runs: 2 to 3 s each on 4 vCPUs (AMD EPYC), summing to 33 s.", "Its runs, timed or not, include those on the perfect crystal, and any on an element, but not those behind its hull of competing phases."]}}